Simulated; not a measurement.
{"formula": "CsYGeSe3", "space_group": "P2_1/m", "property": "relaxed structure and formation energy", "method": {"name": "r²SCAN+rVV10", "program": "dft"}, "notes": ["A learned potential took the relaxation's first steps, and DFT finished it. No distortion of lower symmetry was looked for, except any that an order of spins or orbitals brings, so the crystal may be unstable against one.", "The hull is built from a list of measured and predicted phases of these elements, in the same method. Most of those were relaxed by a learned potential and then loosely by DFT, which in a few left the potential's cell as it was.", "In our tests the cohesive energies of 22 transition metals missed by 0.4 eV per atom on average, and a compound carries its elements' errors in proportion.", "A label such as Se1 counts that element's sites, in the structure's order.", "The formation energy is relative to bcc Cs, hcp Y (ferromagnetic in r²SCAN+rVV10, unlike the real metal; the moments lower that metal by about 40 meV per Y atom), diamond Ge and trigonal Se.", "Our list of phases has no other structure of this formula, so none was compared.", "The gap in r²SCAN+rVV10 is typically 20 to 30% too narrow, by our tests."], "structure": {"cell": {"a": 9.073, "b": 4.038, "c": 11.424, "beta": 112.48}, "sites": [["Cs", "2e", 0.2323, 0.25, 0.2782], ["Y", "2e", 0.6322, 0.25, 0.1563], ["Ge", "2e", 0.1257, 0.25, 0.5578], ["Se", "2e", 0.1226, 0.25, 0.7708], ["Se", "2e", 0.6032, 0.25, 0.9014], ["Se", "2e", 0.6772, 0.25, 0.4207]], "relaxed_in": "r²SCAN+rVV10", "before_relaxation": {"source": "a calculated one from the Alexandria database", "space_group": "P2_1/m", "cell": {"a": 9.258, "b": 4.1, "c": 11.581, "beta": 112.17}, "sites": [["Cs", "2e", 0.2343, 0.25, 0.2773], ["Y", "2e", 0.6341, 0.25, 0.1542], ["Ge", "2e", 0.1264, 0.25, 0.5625], ["Se", "2e", 0.1241, 0.25, 0.776], ["Se", "2e", 0.5961, 0.25, 0.8987], ["Se", "2e", 0.6804, 0.25, 0.4173]]}}, "values": {"formation_energy_eV_per_atom": -1.448, "energy_above_hull_meV_per_atom": 24, "cohesive_energy_eV_per_atom": 4.33, "band_gap_eV": 1.19, "gap_is_direct": false, "least_direct_gap_eV": 1.26, "density_g_per_cm3": 4.56, "volume_Å3_per_atom": 32.22, "magnetic_order": "none", "dimensions_of_bonding": 3, "is_polar": false, "nearest_neighbours_Å": {"Ge–Se": 2.44, "Y–Se": 2.82, "Cs–Se": 3.59}, "neighbours": {"Cs": "7 Se at 3.59 to 3.80 Å and 1 Ge at 3.67 Å", "Y": "6 Se at 2.82 to 2.89 Å [YSe₆ octahedron, angles 85 to 93°]", "Ge": "3 Se (1 at 2.44 and 2 at 2.65 Å) [GeSe₃ trigonal pyramid]", "Se1": "1 Ge at 2.44 Å, 2 Y at 2.88 Å and 2 Cs at 3.66 Å", "Se2": "3 Y (1 at 2.82 and 2 at 2.83 Å) and 2 Cs at 3.59 Å", "Se3": "2 Ge at 2.65 Å, 1 Y at 2.89 Å and 3 Cs (1 at 3.73 and 2 at 3.80 Å)"}, "shortest_distances_of_other_pairs_Å": {"Ge–Ge": 2.95, "Y–Ge": 3.75}, "lowest_mixture_of_other_formulas": [{"formula": "CsYGeSe4", "space_group": "P2_12_12_1", "share_of_atoms": 0.583, "formation_energy_eV_per_atom": -1.354, "structure_is_by_analogy": true}, {"formula": "CsYSe2", "space_group": "R-3m", "share_of_atoms": 0.333, "formation_energy_eV_per_atom": -2.045, "structure_is_by_analogy": true}, {"formula": "Ge", "share_of_atoms": 0.083}], "energy_above_that_mixture_meV_per_atom": 24}, "notes_on_the_results": {"notes": ["Through its 6 Se, Y shares edges with 4 Y and 2 Ge. Through its 3 Se, Ge shares edges with 2 Y, and corners with 2 Ge (Ge–Se–Ge 99°). That count leaves out Cs.", "No moments survive from a start with parallel spins.", "The band gap is indirect, from a point near k = (0.03, 0.1, −0.04) to Γ. At their nearest, the two edges' k-points lie 0.15 Å⁻¹ apart. The least direct gap lies at Γ. Here k is in the reciprocal axes of the conventional cell."], "on_the_method": {"known_error": "On compounds with a large volume per atom in our tests, it missed measured formation enthalpies by 0.06 eV per atom and volumes by 1.7% on average. Its competing phases and elements may have used any of our builds. Put on one zero, their energies agreed within 0.13 meV per atom in nine of ten, but about one magnetic run in fifty ended in another state."}}, "run_times": {"relaxation_and_ground_state": ["The learned potential PET-MAD, first guess at the structure, which DFT may not use (12 atoms): 13 s on 4 vCPUs (Intel Xeon).", "r²SCAN+rVV10 single point (12 atoms, 30 k-points, spin-polarised): 45 s on 4 vCPUs (Intel Xeon).", "r²SCAN+rVV10 single point (12 atoms, 120 k-points): 9 s on 16 vCPUs (AMD EPYC).", "r²SCAN+rVV10 relaxation (12 atoms, 30 k-points, 6 steps): 10 s on 16 vCPUs (Intel Xeon).", "r²SCAN+rVV10 single point with band energies, 2 runs (12 atoms, 30 k-points): 6 s (bands at 34 k-points) and 11 s (bands at 67 k-points) on 16 vCPUs.", "r²SCAN+rVV10 single point with band energies (12 atoms, 30 k-points, bands at 15 k-points): 24 s on 4 vCPUs (Intel Xeon).", "Together these used 15 vCPU-minutes."]}}